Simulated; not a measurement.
{"formula": "RbBi(SO4)2", "space_group": "R-3", "property": "orbital make-up of the electronic states", "method": {"name": "r²SCAN, with Löwdin's projections of the states", "program": "our DFT code", "known_error": "In our tests on 61 crystals, our DFT code and VASP agreed within 0.05 eV on a centre and 1 point on a share nine times in ten, but another choice of orbitals often changes a share by 10 to 60% of itself, and typically moves a centre by 0.1 eV, or by 0.3 for an early metal's d and 0.7 for a metal's p."}, "notes": ["Our DFT code projects the states on free atoms' orbitals, made orthogonal by Löwdin's method, and our own script averages over energy, so counts and shares are approximate.", "A shell's centre is the mean energy of the middle 80% of its filled states, over all its element's atoms, and its marks are the means around their 10% and 90% points. Its count includes its share of the bonds, so a formally empty shell has one too.", "What a shell has below the lowest energy that is counted, as in the 2s bands of N, O and F, is left out, so its count can be short.", "Energies are from the valence-band top, and states are counted down to −12 eV, or −17 for Rb 4p and Bi 6s. A shell may have gaps between its marks, so its centre is a mean and needn't be a level. Weight in a distant band can pull a mark far out, and the centre too.", "The shares of the highest filled and the lowest empty state are means over any states that are degenerate with them. Those within 0.3 eV can differ, since a flatter band nearby can outweigh that state.", "The rest of the states lies in shells that aren't named, such as most elements' outer s, or in no orbital, as between the atoms. Most metals' empty p shells aren't projected on, so their neighbours' counts and shares take in part of that weight.", "These states are calculated without spin–orbit coupling, which would split Bi 6p and Rb 4p.", "The remaining notes are on the crystal's structure and ground state.", "With spin–orbit coupling a gap in r²SCAN is usually too narrow, so it needn't be nearer the real one than the gap without."], "structure": {"cell": {"a": 5.11, "c": 24.616}, "sites": [["Rb", "3a", 0, 0, 0], ["Bi", "3b", 0, 0, 0.5], ["S", "6c", 0, 0, 0.2451], ["O", "6c", 0, 0, 0.3039], ["O", "18f", -0.0076, 0.2703, 0.2237]], "relaxed_in": "r²SCAN", "starting_structure": "a calculated one, made by putting other elements into a structure from the Materials Project or the Crystallography Open Database and relaxing it with the learned potential PET-OMat"}, "values": {"filled_shells": {"Rb 4p": {"electrons_per_atom": 6.0, "centre_eV": -8.0, "lower_mark_eV": -8.1, "upper_mark_eV": -7.7}, "Bi 6s": {"electrons_per_atom": 1.9, "centre_eV": -8.07, "lower_mark_eV": -11.1, "upper_mark_eV": -0.9}, "Bi 6p": {"electrons_per_atom": 1.1, "centre_eV": -5.31, "lower_mark_eV": -8.9, "upper_mark_eV": -1.8}, "S 3p": {"electrons_per_atom": 1.2, "centre_eV": -6.08, "lower_mark_eV": -7.3, "upper_mark_eV": -3.8}, "O 2p": {"electrons_per_atom": 4.9, "centre_eV": -2.91, "lower_mark_eV": -7.1, "upper_mark_eV": -0.5}}, "shares_within_0.3_eV_of_the_valence_band_top_percent": {"O 2p": 89, "Bi 6s": 9, "the rest": 2}, "shares_within_0.3_eV_of_the_conduction_band_bottom_percent": {"Bi 6p": 68, "O 2p": 13, "S 3p": 3, "the rest": 16}, "shares_of_the_highest_filled_state_percent": {"O 2p": 88, "Bi 6s": 9, "the rest": 2}, "shares_of_the_lowest_empty_state_percent": {"Bi 6p": 57, "O 2p": 11, "S 3p": 1, "the rest": 32}}, "ground_state": {"method": "r²SCAN", "program": "our DFT code", "energy_above_hull_meV_per_atom": 0, "magnetic_order": "none"}, "notes_on_the_results": {"notes": ["The highest energy at which Rb 4p holds most of the states is −7.83 eV, with no empty range between that and the next filled states.", "The remaining notes are on the crystal's structure and ground state.", "Without spin–orbit coupling, a wide gap in r²SCAN of an oxide of Bi is typically within about 10% of the measured edge of absorption."]}, "run_times": {"this_property": ["Our DFT code, r²SCAN single point with density of states (12 atoms, 6×6×6 k-mesh, 13×13×13 k-mesh for the density of states): 34 s on 16 vCPUs (Intel Xeon)."]}}